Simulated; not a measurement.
{"formula": "MgHf2Rh4Zn", "space_group": "R-3m", "property": "plasma frequency and Fermi velocity", "method": {"name": "r²SCAN", "program": "The DFT code and BoltzTraP2 26.3.1", "known_error": "In our tests on 28 metals, its plasma frequencies missed the measured ones by 13% in the median and were mostly too high, most of all in the magnets Fe and FeSn, at 1.7 and 2.6 times the measured."}, "notes": ["BoltzTraP2 interpolated the bands from 1248 irreducible k-points. The sums over the Fermi surface are at 300 K, without spin–orbit coupling. The plasma frequency is Drude's, unscreened. All electrons are taken to have one mean free path λ, which isn't calculated. Correlations that make electrons heavier are left out."], "structure": {"cell": {"a": 4.437, "c": 21.763}, "sites": [["Mg", "3a", 0, 0, 0], ["Hf", "6c", 0, 0, 0.2483], ["Rh", "6c", 0, 0, 0.1252], ["Rh", "6c", 0, 0, 0.3753], ["Zn", "3b", 0, 0, 0.5]], "relaxed_in": "r²SCAN", "starting_structure": "a calculated one from the Alexandria database"}, "values": {"plasma_frequency_eV": 2.82, "rms_fermi_velocity_1e5_m_per_s": 5.21, "resistivity_times_mean_free_path_1e-16_ohm_m2": 34.9, "lowest_plasma_frequency_eV": 2.81, "highest_plasma_frequency_eV": 2.83, "resistivity_times_mean_free_path_along_best_axis_1e-16_ohm_m2": 34.7, "resistivity_times_mean_free_path_along_worst_axis_1e-16_ohm_m2": 35.1}, "ground_state": {"method": "r²SCAN", "program": "dft", "energy_above_hull_meV_per_atom": 3, "magnetic_order": "none"}, "notes_on_the_results": {"notes": ["The plasma frequency is 2.81 eV in the ab plane and 2.83 along c, with a root mean square of 2.82. On their own k-mesh, these sums have 0.17 states per eV and atom at the Fermi level.", "The resistivity times λ is 35.1 × 10⁻¹⁶ Ω m² in the ab plane and 34.7 along c, with a harmonic mean of 34.9."]}, "run_times": {"this_property": ["r²SCAN single point with band energies, 2 runs (8 atoms, 392 k-points): 13 s (bands at 88 k-points) and 16 s (bands at 169 k-points) on 4 vCPUs (AMD EPYC).", "r²SCAN single point with band energies, 5 runs (8 atoms, 392 k-points): from 9 s (bands at 320 k-points) to 22 s (bands at 1,248 k-points) on 16 vCPUs (AMD EPYC), summing to 75 s.", "BoltzTraP2, band interpolation and Boltzmann transport, 4 runs (8 atoms): from 6 s (3 bands, 88 irreducible k-points) to 13 s (4 bands, 1,248 irreducible k-points) on 4 vCPUs (AMD EPYC), summing to 33 s.", "Together these used 24 vCPU-minutes."]}}